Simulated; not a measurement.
{"formula": "Ca2InSbP", "space_group": "P2_1/m", "property": "Bader charges", "method": {"name": "r²SCAN+rVV10, with Bader's analysis of the density", "program": "our DFT code", "known_error": "In our tests on over 100 crystals, our DFT code's and VASP's mean charges of an element differed by 0.01 e in the median, and by about 0.3 e at most, in perchlorates, where our DFT code's match a calculation with all the electrons."}, "notes": ["A Bader charge is not an oxidation state: in a salt it's usually smaller, and in an alloy it also counts how the atoms share the space.", "Our own script averages the atoms' charges, and gives any maximum of the density on a bond between two like atoms of a non-metal or metalloid to those atoms.", "Electrons between the atoms, as in an electride, count as an atom's unless the density has a maximum there.", "The values leave out spin–orbit coupling."], "caution": "The crystal's structure or ground state is in some doubt; see the notes after the results.", "structure": {"cell": {"a": 8.214, "b": 4.296, "c": 8.736, "beta": 121.52}, "sites": [["Ca", "2e", 0.1347, 0.25, 0.433], ["Ca", "2e", 0.2844, 0.25, 0.9443], ["In", "2e", 0.4717, 0.25, 0.3729], ["Sb", "2e", 0.842, 0.25, 0.8542], ["P", "2e", 0.724, 0.25, 0.283]], "relaxed_in": "r²SCAN+rVV10", "starting_structure": "a calculated one from the Alexandria database"}, "values": {"mean_charges_e": {"Ca": 1.41, "In": 0.04, "Sb": -1.03, "P": -1.82}, "mean_basin_volumes_Å3": {"Ca": 14.9, "In": 24.5, "Sb": 39.2, "P": 37.9}}, "ground_state": {"method": "r²SCAN+rVV10", "program": "our DFT code", "energy_above_hull_meV_per_atom": 86, "magnetic_order": "none"}, "notes_on_the_results": {"notes": ["The remaining notes are on the crystal's structure and ground state.", "The crystal's relaxation moved far from the starting structure."]}, "run_times": {"this_property": ["Our DFT code, r²SCAN+rVV10 single point with Bader charges (10 atoms, 336 k-points): 26 s on 16 vCPUs (Intel Xeon)."]}}